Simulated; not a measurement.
{"formula": "LaSc3Zn2", "space_group": "P4/mmm", "property": "magnetic moments under pressure", "method": {"name": "r²SCAN, from cells of slightly less and more volume with the shape and atoms relaxed, at 0 K", "program": "dft", "known_error": "In our tests of r²SCAN on three strongly magnetic metals, the net moment's fall with pressure was within 12% of the measured one in two of them, but three times too small in YFe₂, and in 29 crystals whose d ln m/d ln V was 1 or more, another meta-GGA found no magnetic order in half, and typically differed by a factor of two in the rest."}, "caution": "The crystal's structure or ground state is in some doubt; see the notes after the results.", "structure": {"cell": {"a": 3.386, "c": 11.725}, "sites": [["La", "1a", 0, 0, 0], ["Sc", "1d", 0.5, 0.5, 0.5], ["Sc", "2h", 0.5, 0.5, 0.221], ["Zn", "2g", 0, 0, 0.3596]], "relaxed_in": "r²SCAN", "starting_structure": "a calculated one from the Alexandria database"}, "values": {"log_moment_slope_with_log_volume": -0.8, "hydrostatic_bulk_modulus_GPa": 56.7}, "ground_state": {"method": "r²SCAN", "program": "dft", "energy_above_hull_meV_per_atom": 46, "magnetic_order": "antiferromagnetic"}, "notes_on_the_results": {"notes": ["With 2% less and more volume (steps of 0.02 in ln V), and the shape and atoms relaxed, in the same magnetic order, the pressure changes by +1.18 and −1.09 GPa, which is a bulk modulus of 56.7 GPa. Each 1% of volume changes a by 0.31% and c by 0.39%.", "The integral of the spin density's size, which is 0.32 μB per atom, changes by +1.22% when squeezed and by −1.98% when stretched, so d ln m/d ln V is −0.80.", "The remaining notes are on the crystal's structure and ground state.", "Only some starts reach its moments, and DFT often gives such a metal moments that the real one lacks, so this one's may not be real."]}, "run_times": {"this_property": ["r²SCAN relaxation in a fixed cell, 5 runs (12 atoms, 484 k-points, spin-polarised): from 21 s (1 step) to 55 s (3 steps) on 16 vCPUs, summing to 3.0 min."]}}